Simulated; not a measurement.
{"series": "Interstitial O, in a stack of amorphous Al₂O₃ between Mo(110) electrodes, by its depth", "what_changes": "its depth", "about": "These values are gathered from the members' own records, and the series may have further members that aren't given here. A pair of members is compared in the methods that have both. The methods disagree on it if two put it in opposite orders, each by more than any stated margin, and it's otherwise too close to tell if one is within that margin. Signs are counted likewise. A percentage is null where the mean size is within the margin. Agreement between methods doesn't show that they're right.", "quantities": [{"quantity": "the formation energy at the electrode's Fermi level, with atoms from their elements, in eV", "methods_and_checks": ["Plane-wave PAW DFT, with waves that fade out about a cutoff of 510 eV and end at 561, a shifted 2×2×1 k-mesh and 0.2 eV of Gaussian smearing, extrapolated to none. The meta-GGA r²SCAN relaxed all the atoms, and so did the screened hybrid HSE06 for a defect that was put over 3.5 Å into the oxide. The other values, with the meta-GGA LAK's and the GGA PBEsol's, are single points on r²SCAN's structures. Each functional's last run had a search for lower electronic states, and a free spin unless a note says otherwise. A hybrid gives the oxide the widest gap of these, and is the least suited to the metal. Against 10 measured barriers for electrons, in stacks with stoichiometric interfaces, HSE06 was 1.34 eV off on average (42% of their size), mostly too low. That failed our check, as it did no better between like cases than predicting no change. Against 8 measured barriers for electrons, in stacks with oxidised interfaces, HSE06 was 0.80 eV off on average (25% of their size), mostly too low. That failed our check, as it did no better between like cases than predicting no change. A defect's shift of the barrier had the measured sign in 9 of 9 cases in HSE06, as a median over sites, though 7 of those medians were under 0.1 eV. No formation energy or size of a shift was checked. The members also differ in their sites' own bonding. The cell is neutral, so any charge on the defect comes from the electrodes, whose Fermi level sets it. Every value is for this cell's 8.9 × 10¹³ defects per cm², with no correction to a lone defect. Inside the oxide that density favours smaller charges, lowers a positive defect's levels and raises a negative one's. No value has vibrations or temperature. "], "members": [{"member": "3.3 Å inside the electrode from interface 1", "HSE06": -0.41, "LAK": -0.68, "r²SCAN": -0.76, "PBEsol": -0.79}, {"member": "2.1 Å from the electrode's outer plane at interface 1", "HSE06": -4.15, "LAK": -4.39, "r²SCAN": -4.52, "PBEsol": -4.21}, {"member": "3.8 Å from the electrode's outer plane at interface 1, in the amorphous Al₂O₃", "note": "In r²SCAN O110 has left its site, 2.2 Å from the electrode's outer plane at interface 1, for a place 1.8 Å away and 1.3 Å from the electrode's outer plane at interface 1. So the values are of the defect together with that rearrangement. In HSE06 and r²SCAN the bonding also changed over 5 Å from the defect (Al116–O178), which is particular to this model, and the bands' shifts include that dipole. The barrier's shift is this form's, and not the defect's in general. In r²SCAN another form is 0.01 eV higher, and at this cell's density shifts it by +0.55 eV instead of −0.05.", "HSE06": -2.45, "LAK": -2.67, "r²SCAN": -2.82}, {"member": "8.8 Å from the electrode's outer plane at interface 1, in the amorphous Al₂O₃", "note": "Its charge state is −2 in HSE06, LAK and r²SCAN. In r²SCAN Al219 has left its site, 7.5 Å from the electrode's outer plane at interface 2, in the amorphous Al₂O₃, for a place 2.1 Å away and 8.2 Å from the electrode's outer plane at interface 2, in the amorphous Al₂O₃. O161 also moved by over 1.7 Å. So the values are of the defect together with that rearrangement. In HSE06 and r²SCAN the bonding also changed over 5 Å from the defect (7 bonds), which is particular to this model, and the bands' shifts include that dipole. Atoms there moved by up to 1.9 Å, so in another cell the energy could differ by half an eV or more. By a continuum model that is good to about a factor of two, with a charge of −2 its periodic copies raise the formation energy by roughly 0.5 eV, against a lone defect's between the same electrodes.", "HSE06": -3.86, "LAK": -3.98, "r²SCAN": -4.17}, {"member": "1.3 Å from the electrode's outer plane at interface 2", "note": "The barrier's shift is this form's, and not the defect's in general. In r²SCAN another form is 0.09 eV higher, and at this cell's density shifts it by +0.00 eV instead of +0.11.", "HSE06": -3.72, "LAK": -3.83, "r²SCAN": -3.89, "PBEsol": -3.82}], "agreement": {"margin": 0.05, "all methods": {"on_each_member's_sign": {"agree": 5, "disagree": 0}, "on_each_pair's_order": {"agree": 10, "disagree": 0}}, "LAK against HSE06": {"on_each_member's_sign": {"agree": 5, "disagree": 0}, "on_each_pair's_order": {"agree": 10, "disagree": 0}, "mean_difference": -0.192, "mean_absolute_difference_as_percent_of_the_mean_size": 6.6, "mean_absolute_difference_in_changes_between_members_as_percent_of_their_mean_size": 4.9}, "r²SCAN against HSE06": {"on_each_member's_sign": {"agree": 5, "disagree": 0}, "on_each_pair's_order": {"agree": 10, "disagree": 0}, "mean_difference": -0.314, "mean_absolute_difference_as_percent_of_the_mean_size": 10.8, "mean_absolute_difference_in_changes_between_members_as_percent_of_their_mean_size": 5.2}, "PBEsol against HSE06": {"on_each_member's_sign": {"agree": 3, "disagree": 0}, "on_each_pair's_order": {"agree": 3, "disagree": 0}, "mean_difference": -0.18, "mean_absolute_difference_as_percent_of_the_mean_size": 6.5, "mean_absolute_difference_in_changes_between_members_as_percent_of_their_mean_size": 8.6}}}, {"quantity": "the shift of the electron barrier at the nearer interface, in eV", "methods_and_checks": ["Plane-wave PAW DFT, with waves that fade out about a cutoff of 510 eV and end at 561, a shifted 2×2×1 k-mesh and 0.2 eV of Gaussian smearing, extrapolated to none. The meta-GGA r²SCAN relaxed all the atoms, and so did the screened hybrid HSE06 for a defect that was put over 3.5 Å into the oxide. The other values, with the meta-GGA LAK's and the GGA PBEsol's, are single points on r²SCAN's structures. Each functional's last run had a search for lower electronic states, and a free spin unless a note says otherwise. A hybrid gives the oxide the widest gap of these, and is the least suited to the metal. Against 10 measured barriers for electrons, in stacks with stoichiometric interfaces, HSE06 was 1.34 eV off on average (42% of their size), mostly too low. That failed our check, as it did no better between like cases than predicting no change. Against 8 measured barriers for electrons, in stacks with oxidised interfaces, HSE06 was 0.80 eV off on average (25% of their size), mostly too low. That failed our check, as it did no better between like cases than predicting no change. A defect's shift of the barrier had the measured sign in 9 of 9 cases in HSE06, as a median over sites, though 7 of those medians were under 0.1 eV. No formation energy or size of a shift was checked. The members also differ in their sites' own bonding. The cell is neutral, so any charge on the defect comes from the electrodes, whose Fermi level sets it. Every value is for this cell's 8.9 × 10¹³ defects per cm², with no correction to a lone defect. Inside the oxide that density favours smaller charges, lowers a positive defect's levels and raises a negative one's. No value has vibrations or temperature. "], "members": [{"member": "3.3 Å inside the electrode from interface 1", "HSE06": -0.06, "LAK": -0.05, "r²SCAN": -0.05, "PBEsol": -0.04}, {"member": "2.1 Å from the electrode's outer plane at interface 1", "HSE06": -0.06, "LAK": -0.06, "r²SCAN": -0.05, "PBEsol": -0.05}, {"member": "3.8 Å from the electrode's outer plane at interface 1, in the amorphous Al₂O₃", "note": "In r²SCAN O110 has left its site, 2.2 Å from the electrode's outer plane at interface 1, for a place 1.8 Å away and 1.3 Å from the electrode's outer plane at interface 1. So the values are of the defect together with that rearrangement. In HSE06 and r²SCAN the bonding also changed over 5 Å from the defect (Al116–O178), which is particular to this model, and the bands' shifts include that dipole. The barrier's shift is this form's, and not the defect's in general. In r²SCAN another form is 0.01 eV higher, and at this cell's density shifts it by +0.55 eV instead of −0.05.", "HSE06": -0.02, "LAK": -0.08, "r²SCAN": -0.05}, {"member": "1.3 Å from the electrode's outer plane at interface 2", "note": "The barrier's shift is this form's, and not the defect's in general. In r²SCAN another form is 0.09 eV higher, and at this cell's density shifts it by +0.00 eV instead of +0.11.", "HSE06": 0.1, "LAK": 0.12, "r²SCAN": 0.11, "PBEsol": 0.09}], "agreement": {"margin": 0.02, "all methods": {"on_each_member's_sign": {"agree": 3, "disagree": 0, "too_close_to_tell": 1}, "on_each_pair's_order": {"agree": 3, "disagree": 1, "too_close_to_tell": 2}}, "LAK against HSE06": {"on_each_member's_sign": {"agree": 3, "disagree": 0, "too_close_to_tell": 1}, "on_each_pair's_order": {"agree": 3, "disagree": 1, "too_close_to_tell": 2}, "mean_difference": -0.0075, "mean_absolute_difference_as_percent_of_the_mean_size": 37.5, "mean_absolute_difference_in_changes_between_members_as_percent_of_their_mean_size": 48.1}, "r²SCAN against HSE06": {"on_each_member's_sign": {"agree": 3, "disagree": 0, "too_close_to_tell": 1}, "on_each_pair's_order": {"agree": 3, "disagree": 0, "too_close_to_tell": 3}, "mean_difference": 0.0, "mean_absolute_difference_as_percent_of_the_mean_size": 25.0, "mean_absolute_difference_in_changes_between_members_as_percent_of_their_mean_size": 23.1}, "PBEsol against HSE06": {"on_each_member's_sign": {"agree": 3, "disagree": 0}, "on_each_pair's_order": {"agree": 2, "disagree": 0, "too_close_to_tell": 1}, "mean_difference": 0.00667, "mean_absolute_difference_as_percent_of_the_mean_size": 18.2, "mean_absolute_difference_in_changes_between_members_as_percent_of_their_mean_size": 18.8}}}]}